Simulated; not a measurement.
{"formula": "Y2O2(CN2)", "space_group": "P6_3/mmc", "property": "elastic stiffness", "method": {"name": "r²SCAN, from the stresses under strains of about 1% with the atoms relaxed, at 0 K", "program": "dft", "known_error": "In our tests of r²SCAN on semiconductors and insulators without moments, the bulk modulus was typically 6% from the measured one (167 crystals), and the shear modulus 4%, mostly too high (57)."}, "notes": ["The constants are the independent ones, in Voigt's notation, with x along a and y in the plane of a and b.", "The first three moduli are a polycrystal's, as Hill's means of Reuss's and Voigt's bounds, and they give the sound speeds and the Debye temperature. The hydrostatic bulk modulus is a single crystal's, in the limit of zero pressure. The minimum conductivity is Cahill's estimate of what vibrations alone would carry in the same solid fully disordered, at high temperature, and isn't the crystal's.", "An elastically stable crystal can still have unstable vibrations.", "The remaining notes are on the crystal's structure and ground state.", "The gap in r²SCAN is typically 20 to 30% too narrow, by our tests."], "caution": "Some of these results are doubtful; see the notes after them.", "structure": {"cell": {"a": 3.707, "c": 16.368}, "sites": [["Y", "4f", "1/3", "2/3", 0.0887], ["C", "2b", 0, 0, 0.25], ["O", "4f", "1/3", "2/3", 0.5516], ["N", "4e", 0, 0, 0.175]], "relaxed_in": "r²SCAN", "starting_structure": "a calculated one from the Materials Project"}, "values": {"bulk_modulus_GPa": 130, "shear_modulus_GPa": 27.9, "young_modulus_GPa": 78.1, "poisson_ratio": 0.4, "elastically_stable": true, "elastic_constants_GPa": {"C11": 193, "C12": 92.4, "C13": 88.3, "C33": 248, "C44": 8.8}, "density_g_per_cm3": 4.26, "hydrostatic_bulk_modulus_GPa": 129, "bulk_modulus_bounds_GPa": [129, 130], "shear_modulus_bounds_GPa": [17.8, 38.0], "universal_anisotropy_index": 5.7, "bulk_over_shear_modulus": 4.65, "young_moduli_along_x_y_z_GPa": [139, 139, 194], "linear_compressibilities_along_x_y_z_per_TPa": [2.89, 2.89, 1.97], "longitudinal_sound_speed_km_per_s": 6.26, "transverse_sound_speed_km_per_s": 2.56, "mean_sound_speed_km_per_s": 2.9, "debye_temperature_K": 359, "minimum_lattice_thermal_conductivity_W_per_m_K": 1.1}, "ground_state": {"method": "r²SCAN", "program": "dft", "energy_above_hull_meV_per_atom": 0, "magnetic_order": "none"}, "notes_on_the_results": {"notes": ["The crystal is so anisotropic that its polycrystal's shear modulus, and what follows from that, is only a rough guide."]}, "run_times": {"this_property": ["r²SCAN relaxation in a fixed cell for the elastic constants, 3 runs (14 atoms, 128 k-points): from 7 s (1 step) to 17 s (5 steps) on 4 vCPUs (AMD EPYC), summing to 40 s.", "r²SCAN relaxation in a fixed cell for the elastic constants, 2 runs (14 atoms, 128 k-points, 5 steps): 12 to 13 s each on 16 vCPUs (AMD EPYC).", "Together these used 9.3 vCPU-minutes."]}}